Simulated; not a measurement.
{"formula": "Ni15GaAl4", "space_group": "P4/mmm", "property": "orbital make-up of the electronic states", "method": {"name": "r²SCAN, with Löwdin's projections of the states", "program": "our DFT code", "known_error": "In our tests on 61 crystals, our DFT code and VASP agreed within 0.05 eV on a centre and 1 point on a share nine times in ten, but another choice of orbitals often changes a share by 10 to 60% of itself, and typically moves a centre by 0.1 eV, or by 0.3 for an early metal's d and 0.7 for a metal's p."}, "notes": ["Our DFT code projects the states on free atoms' orbitals, made orthogonal by Löwdin's method, and our own script averages over energy, so counts and shares are approximate.", "A shell's centre is the mean energy of the middle 80% of its filled states, over all its element's atoms, and its marks are the means around their 10% and 90% points. Its count includes its share of the bonds, so a formally empty shell has one too.", "Energies are from the Fermi level, and states are counted down to −12 eV, or −17 for Ga 4s, Ga 4p and Al 3p. A shell may have gaps between its marks, so its centre is a mean and needn't be a level. Weight in a distant band can pull a mark far out, and the centre too.", "Densities of states are of both spins, and are converged to about 5%, except beside narrow peaks and in dips. Those at the Fermi level are averaged over about 0.1 eV, so beside a steep edge they take in its tail.", "The rest of the states lies in shells that aren't named, such as most elements' outer s, or in no orbital, as between the atoms. Most metals' empty p shells aren't projected on, so their neighbours' counts and shares take in part of that weight.", "The remaining notes are on the crystal's structure and ground state.", "r²SCAN can give a metal moments that are too large, or that the real one lacks, and can choose the wrong order."], "structure": {"cell": {"a": 3.53, "c": 17.629}, "sites": [["Ni", "1a", 0, 0, 0], ["Ni", "2e", 0, 0.5, 0.5], ["Ni", "2g", 0, 0, 0.2003], ["Ni", "2g", 0, 0, 0.4002], ["Ni", "4i", 0, 0.5, 0.1006], ["Ni", "4i", 0, 0.5, 0.3003], ["Ga", "1c", 0.5, 0.5, 0], ["Al", "2h", 0.5, 0.5, 0.2004], ["Al", "2h", 0.5, 0.5, 0.4002]], "relaxed_in": "r²SCAN", "starting_structure": "a calculated one from the Alexandria database"}, "values": {"filled_shells": {"Ni 3d": {"electrons_per_atom": 8.8, "centre_eV": -2.05, "lower_mark_eV": -3.9, "upper_mark_eV": -0.7}, "Ga 4s": {"electrons_per_atom": 1.3, "centre_eV": -7.4, "lower_mark_eV": -9.9, "upper_mark_eV": -1.9}, "Ga 4p": {"electrons_per_atom": 2.5, "centre_eV": -4.4, "lower_mark_eV": -7.5, "upper_mark_eV": -1.9}, "Al 3p": {"electrons_per_atom": 2.4, "centre_eV": -4.36, "lower_mark_eV": -7.4, "upper_mark_eV": -1.8}}, "states_at_the_fermi_level_per_eV_per_atom": 0.51, "mean_states_per_eV_per_atom_in_ranges_from_the_fermi_level": {"−1.5 to 0 eV": 1.86, "−0.3 to 0 eV": 0.51, "0 to 0.3 eV": 0.65, "0 to 1.5 eV": 0.43}, "shares_at_the_fermi_level_percent": {"Ni 3d": 80, "Al 3p": 5, "Ga 4p": 1, "Ga 4s": 1, "the rest": 13}, "states_at_the_fermi_level_per_eV_per_atom_of_its_element": {"Ni 3d": 0.54, "Ga 4s": 0.1, "Ga 4p": 0.14, "Al 3p": 0.12}}, "ground_state": {"method": "r²SCAN", "program": "our DFT code", "energy_above_hull_meV_per_atom": 0, "magnetic_order": "ferromagnetic"}, "notes_on_the_results": {"notes": ["Within 1.5 eV of the Fermi level the density of states, per eV and atom and averaged over about 0.1 eV, is highest (3.11) at −1.30 eV. It stays above half of that from −2.03 to −0.53 eV, which reaches beyond those 1.5 eV. Within 1.5 eV of the Fermi level it is lowest (0.27) at +0.65 eV."]}, "run_times": {"this_property": ["Our DFT code, r²SCAN single point with density of states (20 atoms, 300 k-points, 1,444-point k-mesh for the density of states, spin-polarised): 3.2 min on 16 vCPUs (Intel Xeon)."]}}